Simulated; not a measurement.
{"step": "Mo(CO)6* → Mo(CO)5* + CO*", "covered_by": "H*, 20 in the cell, or 11.4 a nm²", "face": "Mo(110)", "about": "Part of a network of reactions for the thermal atomic layer deposition of Mo on itself. The slab was cut from the crystal at rev-vdW-DF2's lattice (a = 3.149 Å), and is 6.7 Å thick, with its lowest 50% of atoms held. In rev-vdW-DF2's tests of this slab with Cl, CO and an adatom, a finer k-mesh than the energies' moved an energy of adsorption by up to 0.03 eV (1.5%), a wider cell (where the site was the same) by 0.02 eV (0.8%), and more held layers by 0.02 eV (0.9%), where the percentages are of those energies' mean size. ", "method": "Plane-wave PAW DFT in our DFT code. rev-vdW-DF2 made the structures and vibrations, from starts that learned potentials proposed, and r²SCAN+rVV10, optB88-vdW and RPBE are single points on those structures. optB88-vdW is close kin to rev-vdW-DF2, so their agreement shows little. RPBE has no dispersion, so it binds large fragments too weakly, to the slab and to each other. A star marks what is adsorbed. Energies are electronic, with no zero-point energy unless they say so. PET-MAD ran with D3 dispersion. The slab is Mo100, with its lowest 50 atoms held, in a cell of 1.75 nm² by 25 Å, with a dipole correction. Its k-mesh is 2×2 shifted for structures and 3×3 for energies, which are extrapolated from a Gaussian smearing of 0.2 eV. Each energy had a search for lower electronic states. rev-vdW-DF2's also tested for a magnet, and the other methods have spin only where it found one. In a bond or a structure the slab's atoms are marked (s) and the layer's (l), and z is from the slab's highest atom under the layer alone. Atoms count as bonded within 1.22 times the sum of their covalent radii plus 0.1 Å, and hollows of different stacking aren't told apart. Wavenumbers are with the slab held still, so by the reduced mass the stretch of a bond to one of its atoms is too low, by up to about half where that atom is much the lighter. The layer is held still too, so the stretch of a heavy atom's bond to one of its light atoms can be several times too low. The layer's copies are spectators, and whatever the equation names is added to them. Every structure has that same count, which stay whole on the slab but are arranged anew, and its energy is taken against the layer alone, as its own search arranged it, which needn't be the lowest way. What is added can squeeze the spectators into the rest of a small cell, which can cost more than on a wide face at this coverage. Only a metal atom that is added, bare or in a complex, may bond to spectators, and not if one of its ligands is their like. Any other bond to one counts as another species, and so as another step. Whether such a layer would form, or last at a process's temperature, isn't tested here. Each reactant and product is at its lowest found, in a cell of its own with the whole layer. But Mo(CO)6* was sought by landing the free molecule, so a lower form may lie behind a barrier. A path may pass through such a form, and the values still count from the given one.", "the_layer_alone_in_rev-vdW-DF2": {"copies_by_their_bonds": {"H to 3 Mo": 20}}, "search": "The learned potential PET-MAD began 18 scans and 40 guesses with the bonds half made, tried tops in 64 further arrangements of the spectators, and refined the lowest. DFT tried 4 of its lowest paths, and a lower one may exist. Moves between sites, of the spectators too, are taken to be faster than the step.", "known_errors": ["Against 15 barriers of small molecules on Ru, Rh, Ir and NiAl, derived from measurements (three are those of functionals that match molecular beams, one of them RPBE), the mean absolute error was 0.41 eV (46% of the mean size) in rev-vdW-DF2, 0.50 (55%) in r²SCAN+rVV10, 0.35 (39%) in optB88-vdW and 0.16 (18%) in RPBE. On average rev-vdW-DF2 put the 7 from the gas 0.56 eV (77%) too low, the 5 splittings on the surface 0.29 eV (31%) too low and the 3 recombinations 0.28 eV (22%) too high. In rev-vdW-DF2, 29 differences between them of over 0.2 eV (0.87 on average) were 58% off, and 86% had the right sign. So rev-vdW-DF2 missed our pass mark (0.2 eV and 25%, with differences under 50% off and 85% right in sign). RPBE met it. Trends between faces are barely tested. No measured case had a halogen, a precursor or a large ligand, or was on Mo or a silicide.", "In all 26 whole reactions that were checked against tabulated enthalpies (of metal halides, carbonyls and RuO₄), all four methods put the way from the gaseous precursor to the film too far uphill, by a mean 1.6 to 1.9 eV a molecule (47% to 57% of the mean size). Their spread doesn't show this error, and how it's shared among the steps is unknown.", "That check is of clean faces. Among spectators only two values were checked, water's binding among O on Ru and CO's barrier to burning among O on Rh (with 0.44 of a layer, against the measured 0.5), and the mean absolute error was 0.18 eV (20% of the mean size) in rev-vdW-DF2, 0.33 (37%) in r²SCAN+rVV10, 0.18 (21%) in optB88-vdW and 0.27 (30%) in RPBE. These are too few for a pass.", "A lower arrangement may exist. A fragment that is no step's reactant has seldom had such a start.", "Of 161 random states and tops on covered faces, a search twice as long from another seed found one lower by over 0.1 eV for 29 (18%), by 1.12 eV at most, and only a higher one for 25. It found one for 1 of the 2 that had none.", "In 14 random cases with no spin in the narrower cells, VASP's r²SCAN+rVV10 gave the saddles' heights over their two ends within 0.008 eV of this program's on average (1.0% of their mean size), and 0.04 eV at worst."], "outcome": "The top is a saddle that was converged on DFT's forces, with a negative curvature along its mode. DFT relaxations from its two sides gave the structures before and after it. Those could stop at 0.05 eV/Å, so either may be a shelf and no true minimum.", "top_above_the_reactants_eV": {"covered": {"rev-vdW-DF2": 0.05, "r²SCAN+rVV10": -0.02, "optB88-vdW": 0.06, "RPBE": -0.04, "range": "0.10 eV, of values near zero (0.08 eV without RPBE)"}, "clean": {"rev-vdW-DF2": 0.08, "r²SCAN+rVV10": 0.11, "optB88-vdW": 0.03, "RPBE": -0.08}}, "top_above_the_free_molecule_eV": {"covered": {"rev-vdW-DF2": -3.72, "r²SCAN+rVV10": -4.33, "optB88-vdW": -3.43, "RPBE": -1.05, "range": "3.28 eV, 105% of their mean size (0.90 eV without RPBE)", "signs": "agree"}, "clean": {"rev-vdW-DF2": -4.61, "r²SCAN+rVV10": -5.15, "optB88-vdW": -4.38, "RPBE": -2.14}}, "rise_of_the_top_from_the_clean_face_eV": {"rev-vdW-DF2": 0.88, "r²SCAN+rVV10": 0.82, "optB88-vdW": 0.95, "RPBE": 1.08, "range": "0.26 eV, 28% of their mean size (0.13 eV without RPBE)", "signs": "agree"}, "entrance": "PET-MAD pressed the molecule through the layer onto the slab and lifted it off in several ways, and DFT relaxed only the highest point of the lowest one or two, with the height of its centre held and springs that keep its bonds from stretching far, which can raise it. A point whose layer then moved by over 0.8 Å is passed over, so the easiest way in may be lower. It lay 3.8 Å from the slab, and at -0.25 eV against the free molecule in rev-vdW-DF2. So no clear barrier over the gas was seen, but the potential may hide one further in.", "rates": {"about": "By transition-state theory, at kT/h over the highest in free energy of the top and the two sides, with no tunnelling, diffusion or count of equivalent paths. Where two fragments meet, a constant is per site, and is to be multiplied by both coverages. The adsorbate's atoms vibrate harmonically on a rigid slab, with imaginary modes and those under 50 cm⁻¹ raised to that, which understates the entropy of what is loosely bound. They leave out the layer's own vibrations and the entropy of its arrangements. The products apart have no energy here, so no rise to them is counted.", "°C": [200, 300, 400], "forward": {"rev-vdW-DF2_zero_point_change_to_the_top_eV": -0.01, "rev-vdW-DF2_prefactor_over_the_top_at_300_°C_per_s": "7.9e+12", "log10_rate_constant_per_s": {"rev-vdW-DF2": [12.5, 12.6, 12.7], "r²SCAN+rVV10": [13.0, 13.1, 13.1], "optB88-vdW": [12.4, 12.5, 12.6], "RPBE": [13.0, 13.1, 13.1], "range": [0.6, 0.6, 0.5], "range_without_RPBE": [0.6, 0.6, 0.5]}}, "from_the_gas": {"about": "Of an ideal gas that is trapped at every collision, and then either leaves or takes this step, on 15 sites a nm². It assumes a free way to where the path begins, which may be a ready hole in the layer, so the real chance may be orders of magnitude lower.", "collisions_per_site_and_s_at_10_Pa": [5000.0, 4500.0, 4200.0], "log10_chance_per_collision_if_the_way_in_is_free": {"rev-vdW-DF2": [0.0, 0.0, 0.0], "r²SCAN+rVV10": [0.0, 0.0, 0.0], "optB88-vdW": [0.0, 0.0, 0.0], "RPBE": [0.0, 0.0, 0.0], "range": [0.0, 0.0, 0.0], "range_without_RPBE": [0.0, 0.0, 0.0]}}}, "in_rev-vdW-DF2": {"apart": {"Mo(CO)6*": "Mo to 4 Mo; C to 3 Mo (×3); O to 2 Mo (×2); O to 1 Mo"}, "along_the_path": {"before": {"eV_against_the_top_on_the_structures_mesh": -0.04, "parting_Mo1–C12_Å": 2.44, "bonded": "Mo to 4 Mo; C to 3 Mo (×3); O to 2 Mo (×2); O to 1 Mo"}, "top": {"eV_against_the_top_on_the_structures_mesh": 0.0, "parting_Mo1–C12_Å": 2.76, "bonded": "Mo to 4 Mo; C to 3 Mo (×2); O to 2 Mo (×2); O to 1 Mo; C to 4 Mo"}, "after": {"eV_against_the_top_on_the_structures_mesh": -0.33, "parting_Mo1–C12_Å": 3.41, "bonded": "Mo to 4 Mo; C to 3 Mo (×2); O to 2 Mo; O to 1 Mo; C to 2 Mo"}}, "at_the_top": {"bonds_to_the_slab_Å": {"Mo1–Mo(s)": [2.72, 2.97, 3.03, 3.36], "C6–Mo(s)": [2.09, 2.21, 2.29], "O7–Mo(s)": [2.14, 2.33], "C8–Mo(s)": [2.1, 2.44, 2.62], "O9–Mo(s)": [2.26], "C12–Mo(s)": [1.97, 2.31, 2.56, 2.67], "O13–Mo(s)": [2.24, 2.48]}, "own_bonds_Å": {"Mo1–C2": 2.0, "C2–O3": 1.15, "Mo1–C4": 2.04, "C4–O5": 1.15, "Mo1–C6": 2.27, "C6–O7": 1.35, "Mo1–C8": 2.21, "C8–O9": 1.24, "Mo1–C10": 2.03, "C10–O11": 1.15, "C12–O13": 1.29}, "bader_charge_e": -2.67, "bader_charges_e": {"Mo1": 1.18, "C2": 0.9, "O3": -1.09, "C4": 0.85, "O5": -1.1, "C6": -0.21, "O7": -1.04, "C8": 0.24, "O9": -1.1, "C10": 0.87, "O11": -1.09, "C12": 0.03, "O13": -1.09}, "work_function_eV": {"the_layer_alone": 4.84, "with_it": 5.15}, "wavenumbers_cm-1": "100i 43 51 60 66 73 83 112 131 154 171 185 231 255 278 321 340 347 361 385 390 398 407 412 421 438 456 462 486 519 535 543 550 1044 1258 1446 1975 1985 2019", "to_the_nearest_spectators_Å": ["C8–H(l) 2.44", "O9–H(l) 2.48", "O9–H(l) 2.50"], "structure_Å": "Mo1 0.00 0.00 2.30; C2 1.07 -1.10 3.58; O3 1.71 -1.75 4.29; C4 -1.71 -0.20 3.39; O5 -2.68 -0.34 4.00; C6 2.05 0.14 1.34; O7 3.34 0.17 1.76; C8 -0.39 -2.09 1.70; O9 -0.42 -3.21 2.22; C10 0.58 1.58 3.43; O11 0.95 2.46 4.08; C12 -1.29 2.28 1.41; O13 -1.38 3.45 1.94; Mo(s) -1.26 -1.31 -0.05; Mo(s) -2.14 1.19 0.00; Mo(s) 1.43 -1.33 -0.02; Mo(s) 0.63 1.32 0.01; Mo(s) 3.31 1.31 -0.05; Mo(s) 4.21 -1.21 0.09; Mo(s) -0.30 -3.90 0.07; Mo(s) -2.99 3.87 0.09; Mo(s) -0.26 3.82 0.03; H(l) -2.71 -2.27 1.00; H(l) 1.02 -4.86 1.05; H(l) -1.82 -4.88 1.00"}}, "notes": ["Where a top lies below the reactants or the products, the barrier is only the rise to the higher of those."], "run_times": ["a search for a fragment's layers with the learned potential PET-MAD (142 atoms): 2,122 s on 16 vCPUs (AMD EPYC).", "anneals by molecular dynamics, and relaxations with a learned potential, and not DFT (120 atoms): 104 s on one shared H100.", "relaxations with a learned potential, and not DFT (120 atoms): 1 s on one shared H100.", "rev-vdW-DF2 relaxation of a slab in our DFT code, 4 runs (120 atoms): 72 to 83 s each on 16 vCPUs (AMD EPYC).", "rev-vdW-DF2 single point on a slab in our DFT code, with a search for lower electronic states, 4 runs (120 to 133 atoms): 46 to 978 s each on 16 vCPUs (AMD EPYC).", "a search for a fragment's poses with the learned potential PET-MAD (113 atoms): 598 s on 16 vCPUs (AMD EPYC).", "a search for a step's saddles with the learned potential PET-MAD, 2 runs (113 to 133 atoms): 1,809 to 2,345 s each on 16 vCPUs (AMD EPYC).", "a search for a fragment's poses among spectators with the learned potential PET-MAD (133 atoms): 1,009 s on 16 vCPUs (AMD EPYC).", "rev-vdW-DF2 search for a saddle and its ends in our DFT code, with the learned potential PET-MAD choosing the steps (133 atoms): 4,406 s on 16 vCPUs (AMD EPYC).", "r²SCAN+rVV10 single point on a slab in our DFT code, with a search for lower electronic states, 2 runs (120 to 133 atoms): 276 to 460 s each on 16 vCPUs (AMD EPYC).", "optB88-vdW single point on a slab in our DFT code, with a search for lower electronic states, 2 runs (120 to 133 atoms): 72 to 176 s each on 16 vCPUs (AMD EPYC).", "RPBE single point on a slab in our DFT code, with a search for lower electronic states, 2 runs (120 to 133 atoms): 81 to 107 s each on 16 vCPUs (AMD EPYC).", "rev-vdW-DF2 force constants of an adsorbate by finite differences in our DFT code, 3 runs (133 atoms): 898 to 1,711 s each on 16 vCPUs (AMD EPYC, Intel Xeon)."]}